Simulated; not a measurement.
{"formula": "C8H3Cl3N2O2", "space_group": "P-1", "property": "spin–orbit splittings at the band edges", "method": {"name": "r²SCAN with spin–orbit coupling", "program": "dft", "known_error": "In our tests on 11 semiconductors with no atom heavier than tellurium, r²SCAN's split-off energies were typically 5% under the measured ones (in Carrier and Wei, arXiv:cond-mat/0403409), while its gaps are usually too narrow, and its spin splittings have had only one test against measurement (Sakano et al., arXiv:1205.3005)."}, "notes": ["The bands, and so the gap, were made self-consistent with spin–orbit coupling, with no atom moved.", "The crystal has an inversion, which with time reversal keeps every level twofold, so no band's spins are split.", "Coordinates of k are in the reciprocal axes of the conventional cell.", "The remaining notes are on the crystal's structure and ground state.", "In a crystal of molecules, the gap in r²SCAN+rVV10 was typically 35 to 45% narrower than by G₀W₀ in our tests."], "values": {"r²SCAN_gap_without_the_coupling_eV": 3.15, "r²SCAN_gap_with_the_coupling_eV": 3.15, "valence_top_at": "zone-boundary point k = (0, 0, 0.5)", "conduction_bottom_at": "near k = (0.13, 0.27, 0.31)", "valence_spin_splitting_meV": 0, "valence_spin_splitting_coefficient_α_eV_Å": 0, "conduction_spin_splitting_meV": 0, "conduction_spin_splitting_coefficient_α_eV_Å": 0}, "structure": {"cell": {"a": 6.202, "b": 8.972, "c": 9.235, "alpha": 109.46, "beta": 95.89, "gamma": 103.59}, "sites": [["C", "2i", 0.0096, 0.2017, 0.2432], ["C", "2i", 0.0695, 0.4952, 0.7209], ["C", "2i", 0.0971, 0.4606, 0.2002], ["C", "2i", 0.1387, 0.3083, 0.1821], ["C", "2i", 0.1633, 0.7587, 0.6799], ["C", "2i", 0.1961, 0.6016, 0.6578], ["C", "2i", 0.3074, 0.2625, 0.1002], ["C", "2i", 0.315, 0.8636, 0.6142], ["H", "2i", 0.3346, 0.0852, 0.7834], ["H", "2i", 0.4005, 0.6307, 0.5272], ["H", "2i", 0.4658, 0.094, 0.6261], ["O", "2i", 0.3469, 0.5498, 0.579], ["O", "2i", 0.3978, 0.7941, 0.5005], ["N", "2i", 0.3654, 0.0266, 0.6768], ["N", "2i", 0.4421, 0.2225, 0.0302], ["Cl", "2i", 0.0871, 0.0253, 0.2258], ["Cl", "2i", 0.1277, 0.3122, 0.6952], ["Cl", "2i", 0.2571, 0.5877, 0.1248]], "relaxed_in": "r²SCAN+rVV10", "starting_structure": "a measured one from the Crystallography Open Database"}, "ground_state": {"method": "r²SCAN+rVV10", "program": "dft", "energy_above_hull_meV_per_atom": 217, "magnetic_order": "none"}, "notes_on_the_results": {"notes": ["Without the coupling, neither edge is a threefold level that lies clear of the other bands, so no split-off energy is given."]}, "run_times": {"this_property": ["r²SCAN single point, 2 runs (36 atoms): 9 s (36 k-points) and 16 s (96 k-points) on 16 vCPUs (AMD EPYC).", "r²SCAN single point with band energies, 2 runs (36 atoms, 36 k-points): 12 s (bands at 45 k-points) and 24 s (bands at 117 k-points) on 16 vCPUs.", "r²SCAN+SOC single point with band energies (36 atoms, 36 k-points, with a search for the band edges over many further k-points): 35 s on 16 vCPUs (Intel Xeon).", "Together these used 26 vCPU-minutes."]}}